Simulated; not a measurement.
{"molecule": "TaH2F", "what": "How fluorodihydridotantalum ionises, takes up an electron and breaks into ions, in the gas", "formula": "H2FTa", "about": "Each species is calculated as one molecule in vacuum, in its lowest form found. Molecules are chosen to fill series, and some have never been made.", "series": ["The ions of MH2F, in the gas", "The ions of TaH2X, in the gas", "The ions of TaHₙF, in the gas", "The ions of TaH₃₋ₙFₙ, in the gas", "The ions of TaH2Fₙ, in the gas", "Ions by the loss of H from MH2F, in the gas", "Ions by the loss of H from TaH2X, in the gas", "Ions by the loss of H from TaH₃₋ₙFₙ, in the gas", "Ions by the loss of H from TaH2Fₙ, in the gas", "Ions by the loss of F from MH2F, in the gas", "Ions by the loss of X from TaH2X, in the gas", "Ions by the loss of F from TaHₙF, in the gas", "Ions by the loss of F from TaH₃₋ₙFₙ, in the gas", "Ions by the loss of F from TaH2Fₙ, in the gas"], "method": {"program": "PySCF 2.15.1, with density fitting. Our own code converges most of its orbitals, by direct minimisation, moves the atoms, and does some of its sums in a faster order.", "structures": "Relaxed in ωB97X-D3(BJ) and def2-TZVP (def2-SVP on C and H past 12 atoms), with core potentials beyond Kr, and with diffuse s and p functions for an anion. Differences of its forces gave the harmonic vibrations. Hirshfeld's charges and spins rest on spherical, spin-restricted Hartree–Fock atoms in their ground configurations, with fractional fillings.", "search": "A neutral's shapes, conformers and spins were searched with the learned potential OrbMol-v2, and then with DFT. Each ion was relaxed in its likely spins, first in def2-SVP, from the neutral's structure, from forms that the potential proposed and, with up to 8 atoms, from stretched and bent ones. It's the lowest form that any start reached, even if its bonds changed. Other isomers weren't searched for, and may lie lower.", "energies": "Differences of single points on those structures, with all electrons and scalar relativity (X2C), in x2c-TZVPPall with diffuse s, p and d functions (on H, x2c-TZVPall with a diffuse s). Each electronic state is the lowest found in ωB97X-D3(BJ), and the other methods start from it. Open shells are unrestricted, and so is a singlet where that was found to lower it. The main method is ωB97M-V, whose VV10 term is added after convergence, and B2GP-PLYP is a double hybrid. Each species has the spin that is lowest in ωB97M-V, unless all three other functionals put another lower. PBE0, and r²SCAN more so, tend to spread a hole or an extra electron too widely, which makes such ions too stable. An anion counts only if it holds its electron, in ωB97M-V and at its own structure, since the energy of one that doesn't depends on the basis.", "CCSD(T)": "On BHandHLYP's determinant of the same state, in x2c-QZVPPall with diffuse s to f functions (on H, x2c-TZVPPall with diffuse s and p). The empty orbitals are cut to the natural ones with fillings over about 10⁻⁴, and MP2 adds the rest. The valence is correlated, with the outer core of groups 1 to 12 and the filled d shell of groups 13 and 14. It isn't extrapolated to a complete basis.", "shared_terms": "Every method's value includes the same spin–orbit shift, from two-component X2C with Boettger's screening, in a split-valence basis, with 30% exact and 70% non-collinear Slater exchange, whose spin part is scaled where a transition metal's spin would otherwise change. In tests that scaling itself lowered a state by up to 0.14 eV (2% of an ionisation energy), and which states had it isn't recorded. The shift can also miss much of a degenerate level's lowering, which matters most in small radicals of heavy metals. Adiabatic values and thresholds are for 0 K, with the same unscaled zero-point energies. Vertical ones have none. An affinity is positive where the anion lies below the neutral.", "neutrals_whose_search_was_refined_in_PBE0-D3(BJ)_in_dft": ["TaH2"]}, "checks_against_measurements": ["On 24 measured vertical ionisation energies of transition metals' compounds (d⁰ and d¹⁰ halides and oxides, metallocenes and two carbonyls), ωB97M-V is off by a mean of 0.22 eV (2.3%), which passes the limit of 5% that was set beforehand, as do its trends. It had no case like this one, so this counts as unchecked.", "On 23 measured adiabatic ionisation energies of transition metals' compounds (small oxides, carbonyls, Cp compounds and three monofluorides), ωB97M-V is off by a mean of 0.22 eV (2.9%), which passes the limit of 5% that was set beforehand, as do its trends. It had no case like this one, so this counts as unchecked.", "On 36 measured adiabatic electron affinities of transition metals' compounds (mostly oxides and carbonyls, with only two halides), ωB97M-V is off by a mean of 0.20 eV (9.8%), which passes the limit of 12% that was set beforehand, as do its trends. It had no case like this one, so this counts as unchecked.", "On 14 measured vertical detachment energies (two thirds of them of metal halides' closed-shell anions), ωB97M-V is off by a mean of 0.13 eV (2.7%), but that is too few to judge. It gave no value for 1 more. Its mean signed error is -2.0%, and its largest is 0.22 eV. Its differences between related molecules are 17% off, and 5 of the 5 that are clearly not zero have the right sign. The other methods' mean errors are PBE0-D3(BJ) 11.1% on 14, r²SCAN-D4 15.0% on 14, B2GP-PLYP-D3(BJ) 5.4% on 14, CCSD(T) 1.2% on 14.", "On 16 measured thresholds of dissociative ionisation (of halomethanes, three hydrides and three carbonyls), ωB97M-V is off by a mean of 0.25 eV (2.1%), which passes the limit of 3% that was set beforehand, as do its trends. It had no case like this one, so this counts as unchecked.", "Vertical affinities and the other thresholds have no check of their own."], "check_of_the_search": "120 of these molecules, of up to 25 atoms, were drawn at random and calculated again from other starts, with twice the search. Of 63 main-group ones, 59 kept their ionisation energies and adiabatic affinity within 0.05 eV (about 0.5% of an ionisation energy), and in 1 a value changed by over 0.2 eV or only one search found the ion. Of 57 with a transition metal, 54 kept their ionisation energies and adiabatic affinity within 0.05 eV (about 0.5% of an ionisation energy), and in none a value changed by over 0.2 eV or only one search found the ion.", "check_in_a_second_code": "Psi4 1.11 repeated ωB97M-V's single points for 56 small molecules drawn at random, from its own first guess and with no search for the electronic state. Of 99 adiabatic ionisation energies and affinities, 88 agree within 0.02 eV (about 0.2% of an ionisation energy, or 1% of an affinity), and 9 differ by over 0.1 eV. In 8 of those Psi4's total energies are the higher, as they would be if it stopped in a higher state. The median difference is 0.3 meV. ", "doubts": ["Some of these results are doubtful; see the notes after them."], "ionisation": {"vertical_ionisation_energy": {"eV": {"ωB97M-V": 8.2, "PBE0-D3(BJ)": 8.26, "r²SCAN-D4": 8.24, "B2GP-PLYP-D3(BJ)": 8.14, "CCSD(T)": 8.16}, "agreement": "They agree on its sign, and span 0.12 eV (1% of ωB97M-V's).", "of_which_eV": {"spin–orbit": -0.04}}, "adiabatic_ionisation_energy": {"eV": {"ωB97M-V": 7.89, "PBE0-D3(BJ)": 7.94, "r²SCAN-D4": 7.9, "B2GP-PLYP-D3(BJ)": 7.87, "CCSD(T)": 7.91}, "agreement": "They agree on its sign, and span 0.07 eV (1% of ωB97M-V's).", "of_which_eV": {"zero-point": 0.05, "spin–orbit": -0.02}}, "the_ion's_relaxation_from_the_neutral's_structure_in_ωB97M-V_eV": -0.37, "the_orbital_that_is_emptied_in_ωB97M-V": {"percent_on": {"Ta 5d": 97}, "rms_radius_Å": 1.3, "without_that_electron_it_is_a": "doublet"}}, "attachment": {"vertical_electron_affinity": {"eV": {"ωB97M-V": 0.52, "PBE0-D3(BJ)": 0.54, "r²SCAN-D4": 0.62, "B2GP-PLYP-D3(BJ)": 0.51, "CCSD(T)": 0.67}, "agreement": "They agree on its sign, and span 0.16 eV (31% of ωB97M-V's).", "of_which_eV": {"spin–orbit": 0.06}}, "adiabatic_electron_affinity": {"eV": {"ωB97M-V": 0.64, "PBE0-D3(BJ)": 0.71, "r²SCAN-D4": 0.73, "B2GP-PLYP-D3(BJ)": 0.56, "CCSD(T)": 0.68}, "agreement": "They agree on its sign, and span 0.17 eV (27% of ωB97M-V's).", "of_which_eV": {"zero-point": 0.06, "spin–orbit": -0.02}}, "anion's_vertical_detachment_energy": {"eV": {"ωB97M-V": 0.98, "PBE0-D3(BJ)": 1.08, "r²SCAN-D4": 1.11, "B2GP-PLYP-D3(BJ)": 0.93, "CCSD(T)": 1.03}, "agreement": "They agree on its sign, and span 0.18 eV (18% of ωB97M-V's).", "of_which_eV": {"spin–orbit": -0.02}}, "the_ion's_relaxation_from_the_neutral's_structure_in_ωB97M-V_eV": -0.13, "the_extra_electron's_orbital_in_the_relaxed_anion_in_ωB97M-V": {"percent_on": {"Ta 5d": 78, "Ta 6s": 5, "beyond the free atoms' filled and partly filled shells": 12}, "rms_radius_Å": 1.7, "without_that_electron_it_is_a": "triplet"}}, "breaking": {"a_threshold_is": "The least energy that an electron has to bring, for two parts at rest in their lowest forms. An ion can appear later than that, since no barrier or rate of breaking is calculated, and attachment happens only at the molecule's resonances, which aren't calculated either. A negative threshold means that the step gives out energy. To break a bond into neutrals or an ion pair, an electron usually has to excite the molecule first, which can take several eV more than the energy given. Only the breaks that are listed were calculated, and another, such as one within a ligand or the loss of H2 or HX, may need less.", "breaks": [{"parts": [{"species": "TaHF", "name": "fluorohydridotantalum", "spins": {"TaHF": "quartet", "TaHF⁺": "triplet", "TaHF⁻": "triplet"}, "in_ωB97M-V_eV": {"adiabatic ionisation energy": 7.51, "adiabatic electron affinity": 1.17}}, {"species": "H", "name": "hydrogen atom", "spins": {"H": "doublet", "H⁺": "singlet", "H⁻": "singlet"}, "in_ωB97M-V_eV": {"adiabatic ionisation energy": 13.45, "adiabatic electron affinity": 0.76}}], "thresholds": [{"bond dissociation energy at 0 K": "TaH2F → TaHF + H", "eV": {"ωB97M-V": 3.36, "PBE0-D3(BJ)": 3.21, "r²SCAN-D4": 3.28, "B2GP-PLYP-D3(BJ)": 3.28, "CCSD(T)": 3.3}, "agreement": "They agree on its sign, and span 0.15 eV (4% of ωB97M-V's).", "of_which_eV": {"zero-point": -0.18, "spin–orbit": 0.0}}, {"dissociative ionisation": "e⁻ + TaH2F → TaHF⁺ + H + 2 e⁻", "eV": {"ωB97M-V": 10.87, "PBE0-D3(BJ)": 10.8, "r²SCAN-D4": 10.84, "B2GP-PLYP-D3(BJ)": 10.77, "CCSD(T)": 10.86}, "agreement": "They agree on its sign, and span 0.10 eV (1% of ωB97M-V's).", "of_which_eV": {"zero-point": -0.15, "spin–orbit": -0.03}, "dissociation_energy_of_TaH2F⁺_into_these_in_ωB97M-V_eV": 2.98}, {"dissociative ionisation": "e⁻ + TaH2F → TaHF + H⁺ + 2 e⁻", "eV": {"ωB97M-V": 16.81, "PBE0-D3(BJ)": 16.84, "r²SCAN-D4": 16.88, "B2GP-PLYP-D3(BJ)": 16.85, "CCSD(T)": 16.9}, "agreement": "They agree on its sign, and span 0.09 eV (1% of ωB97M-V's).", "of_which_eV": {"zero-point": -0.18, "spin–orbit": 0.0}, "dissociation_energy_of_TaH2F⁺_into_these_in_ωB97M-V_eV": 8.92}, {"dissociative attachment": "e⁻ + TaH2F → TaHF⁻ + H", "eV": {"ωB97M-V": 2.18, "PBE0-D3(BJ)": 2.26, "r²SCAN-D4": 2.41, "B2GP-PLYP-D3(BJ)": 2.21, "CCSD(T)": 2.09}, "agreement": "They agree on its sign, and span 0.32 eV (15% of ωB97M-V's).", "of_which_eV": {"zero-point": -0.21, "spin–orbit": -0.16}, "dissociation_energy_of_TaH2F⁻_into_these_in_ωB97M-V_eV": 2.82}, {"dissociative attachment": "e⁻ + TaH2F → TaHF + H⁻", "eV": {"ωB97M-V": 2.59, "PBE0-D3(BJ)": 2.62, "r²SCAN-D4": 2.6, "B2GP-PLYP-D3(BJ)": 2.77, "CCSD(T)": 2.58}, "agreement": "They agree on its sign, and span 0.19 eV (7% of ωB97M-V's).", "of_which_eV": {"zero-point": -0.18, "spin–orbit": 0.0}, "dissociation_energy_of_TaH2F⁻_into_these_in_ωB97M-V_eV": 3.23}, {"ion pair": "e⁻ + TaH2F → TaHF⁺ + H⁻ + e⁻", "eV": {"ωB97M-V": 10.11, "PBE0-D3(BJ)": 10.22, "r²SCAN-D4": 10.16, "B2GP-PLYP-D3(BJ)": 10.27, "CCSD(T)": 10.14}, "agreement": "They agree on its sign, and span 0.16 eV (2% of ωB97M-V's).", "of_which_eV": {"zero-point": -0.15, "spin–orbit": -0.03}}]}, {"parts": [{"species": "TaH2", "name": "tantalum dihydride", "spins": {"TaH2": "quartet", "TaH2⁺": "triplet", "TaH2⁻": "triplet"}, "in_ωB97M-V_eV": {"adiabatic ionisation energy": 7.34, "adiabatic electron affinity": 0.91}}, {"species": "F", "name": "fluorine atom", "spins": {"F": "doublet", "F⁺": "triplet", "F⁻": "singlet"}, "in_ωB97M-V_eV": {"adiabatic ionisation energy": 17.43, "adiabatic electron affinity": 3.34}}], "thresholds": [{"bond dissociation energy at 0 K": "TaH2F → TaH2 + F", "eV": {"ωB97M-V": 6.9, "PBE0-D3(BJ)": 6.73, "r²SCAN-D4": 6.89, "B2GP-PLYP-D3(BJ)": 6.92, "CCSD(T)": 6.91}, "agreement": "They agree on its sign, and span 0.19 eV (3% of ωB97M-V's).", "of_which_eV": {"zero-point": -0.1, "spin–orbit": -0.07}}, {"dissociative ionisation": "e⁻ + TaH2F → TaH2⁺ + F + 2 e⁻", "eV": {"ωB97M-V": 14.24, "PBE0-D3(BJ)": 14.19, "r²SCAN-D4": 14.36, "B2GP-PLYP-D3(BJ)": 14.22, "CCSD(T)": 14.26}, "agreement": "They agree on its sign, and span 0.17 eV (1% of ωB97M-V's).", "of_which_eV": {"zero-point": -0.07, "spin–orbit": -0.08}, "dissociation_energy_of_TaH2F⁺_into_these_in_ωB97M-V_eV": 6.35}, {"dissociative ionisation": "e⁻ + TaH2F → TaH2 + F⁺ + 2 e⁻", "eV": {"ωB97M-V": 24.33, "PBE0-D3(BJ)": 24.16, "r²SCAN-D4": 24.41, "B2GP-PLYP-D3(BJ)": 24.29, "CCSD(T)": 24.23}, "agreement": "They agree on its sign, and span 0.25 eV (1% of ωB97M-V's).", "of_which_eV": {"zero-point": -0.1, "spin–orbit": -0.07}, "dissociation_energy_of_TaH2F⁺_into_these_in_ωB97M-V_eV": 16.43}, {"dissociative attachment": "e⁻ + TaH2F → TaH2⁻ + F", "eV": {"ωB97M-V": 5.98, "PBE0-D3(BJ)": 5.93, "r²SCAN-D4": 6.11, "B2GP-PLYP-D3(BJ)": 6.1, "CCSD(T)": 5.85}, "agreement": "They agree on its sign, and span 0.26 eV (4% of ωB97M-V's).", "of_which_eV": {"zero-point": -0.14, "spin–orbit": -0.23}, "dissociation_energy_of_TaH2F⁻_into_these_in_ωB97M-V_eV": 6.62}, {"dissociative attachment": "e⁻ + TaH2F → TaH2 + F⁻", "eV": {"ωB97M-V": 3.56, "PBE0-D3(BJ)": 3.51, "r²SCAN-D4": 3.6, "B2GP-PLYP-D3(BJ)": 3.57, "CCSD(T)": 3.56}, "agreement": "They agree on its sign, and span 0.09 eV (3% of ωB97M-V's).", "of_which_eV": {"zero-point": -0.1, "spin–orbit": -0.07}, "dissociation_energy_of_TaH2F⁻_into_these_in_ωB97M-V_eV": 4.2}, {"ion pair": "e⁻ + TaH2F → TaH2⁺ + F⁻ + e⁻", "eV": {"ωB97M-V": 10.91, "PBE0-D3(BJ)": 10.97, "r²SCAN-D4": 11.08, "B2GP-PLYP-D3(BJ)": 10.86, "CCSD(T)": 10.92}, "agreement": "They agree on its sign, and span 0.22 eV (2% of ωB97M-V's).", "of_which_eV": {"zero-point": -0.07, "spin–orbit": -0.08}}]}], "notes": ["In ωB97M-V the lowest dissociative ionisation here is e⁻ + TaH2F → TaHF⁺ + H + 2 e⁻, at 10.87 eV. It's the lowest in the other methods too.", "In ωB97M-V the lowest dissociative attachment here is e⁻ + TaH2F → TaHF⁻ + H, at 2.18 eV. It's the lowest in the other methods too."]}, "structures": [{"species": "TaH2F", "spin": "triplet", "⟨S²⟩_in_ωB97M-V": 2.0, "spins_relaxed": ["singlet", "triplet"], "electronic_energies_of_other_low_spins_over_this_one_eV": {"singlet": {"ωB97M-V": 0.21, "PBE0-D3(BJ)": 0.26, "r²SCAN-D4": 0.13, "B2GP-PLYP-D3(BJ)": 0.2, "note": "This is a mixture of spins (⟨S²⟩ is 0.86 in ωB97M-V), so the pure singlet's gap may differ much. It's probably about twice as large."}}, "starts_relaxed": {"by the learned potential": 34, "by DFT": 10}, "in_ωB97X-D3(BJ)": {"parts": [{"part": "Ta", "count": 1, "Hirshfeld_charge_e": 0.54, "Hirshfeld_spin": 1.94}, {"part": "H", "count": 2, "distances_Å": {"Ta–H": 1.792}, "Hirshfeld_charge_e": -0.16, "Hirshfeld_spin": 0.03}, {"part": "F", "count": 1, "distances_Å": {"Ta–F": 1.858}, "Hirshfeld_charge_e": -0.22, "Hirshfeld_spin": 0.01}], "angles_degrees": {"F–Ta–H": [122], "H–Ta–H": [117]}, "zero_point_energy_eV": 0.357, "harmonic_wavenumbers_cm⁻¹": "318 387 624 756 1818 1849", "atoms_Å": "Ta 0.000 0.000 0.000; H 0.356 -1.754 0.082; H -1.635 0.461 -0.570; F 1.263 1.276 0.478"}}, {"species": "TaH2F⁺", "spin": "doublet", "⟨S²⟩_in_ωB97M-V": 0.75, "spins_relaxed": ["doublet", "quartet"], "starts_relaxed": {"by the learned potential": 24, "by DFT": 9}, "in_ωB97X-D3(BJ)": {"parts": [{"part": "Ta", "count": 1, "Hirshfeld_charge_e": 1.18, "Hirshfeld_spin": 0.99}, {"part": "H", "count": 2, "distances_Å": {"Ta–H": 1.732}, "Hirshfeld_charge_e": -0.05, "Hirshfeld_spin": 0.01}, {"part": "F", "count": 1, "distances_Å": {"Ta–F": 1.785}, "Hirshfeld_charge_e": -0.08, "Hirshfeld_spin": 0.0}], "angles_degrees": {"F–Ta–H": [107], "H–Ta–H": [110]}, "zero_point_energy_eV": 0.406, "harmonic_wavenumbers_cm⁻¹": "445 511 705 819 2030 2040", "atoms_Å": "Ta 0.000 0.000 0.000; H 0.149 -1.511 0.832; H -1.647 0.535 0.011; F 0.947 1.202 0.919"}}, {"species": "TaH2F⁻", "spin": "quartet", "⟨S²⟩_in_ωB97M-V": 3.76, "spins_relaxed": ["doublet", "quartet"], "electronic_energies_of_other_low_spins_over_this_one_eV": {"doublet": {"ωB97M-V": 0.1, "PBE0-D3(BJ)": 0.17, "r²SCAN-D4": 0.11, "B2GP-PLYP-D3(BJ)": 0.05, "note": "This is a mixture of spins (⟨S²⟩ is 1.12 in ωB97M-V), so the pure doublet's gap may differ much."}}, "starts_relaxed": {"by the learned potential": 40, "by DFT": 16}, "in_ωB97X-D3(BJ)": {"parts": [{"part": "Ta", "count": 1, "Hirshfeld_charge_e": -0.19, "Hirshfeld_spin": 2.82}, {"part": "H", "count": 2, "distances_Å": {"Ta–H": 1.841}, "Hirshfeld_charge_e": -0.24, "Hirshfeld_spin": 0.07}, {"part": "F", "count": 1, "distances_Å": {"Ta–F": 1.937}, "Hirshfeld_charge_e": -0.32, "Hirshfeld_spin": 0.04}], "angles_degrees": {"F–Ta–H": [116], "H–Ta–H": [105]}, "zero_point_energy_eV": 0.293, "harmonic_wavenumbers_cm⁻¹": "240 346 407 547 1570 1617", "atoms_Å": "Ta 0.000 0.000 0.000; H 0.453 -1.733 -0.424; H -1.430 0.383 -1.093; F 1.444 1.291 0.005"}}], "notes_on_the_results": {"doubts": ["The doublet of TaH2F⁻ lies too close to its quartet to be sure of its spin.", "The doublet of TaHF lies too close to its quartet to be sure of its spin.", "In the reference determinant of B2GP-PLYP-D3(BJ), TaHF⁻ is a mixture of spins (⟨S²⟩ is 2.18, against 2.00 for a pure triplet), which makes B2GP-PLYP-D3(BJ) less sure.", "The doublet of TaH2 lies too close to its quartet to be sure of its spin.", "The methods disagree on the spin of TaH2⁻: the quintet is lower in PBE0-D3(BJ) and r²SCAN-D4, by up to 0.20 eV. The relaxed TaH2⁻ is taken as the triplet in every method.", "In the reference determinant of B2GP-PLYP-D3(BJ), TaH2⁻ is a mixture of spins (⟨S²⟩ is 2.36, against 2.00 for a pure triplet), which makes B2GP-PLYP-D3(BJ) less sure.", "In the reference determinant of B2GP-PLYP-D3(BJ), TaH2F⁻ at the neutral's structure is a mixture of spins (⟨S²⟩ is 1.33, against 0.75 for a pure doublet), which makes B2GP-PLYP-D3(BJ) less sure."]}, "run_times": ["search over shapes, conformers and spins, with the learned potential OrbMol-v2, 2 runs (3 to 4 atoms): 13 s each on 4 vCPUs (AMD EPYC).", "ωB97X-D3(BJ) relaxations of a neutral species, with its vibrations, and its single points in four functionals and with spin–orbit coupling, and its ions at that structure, its Hartree–Fock orbitals and its dipole in small fields, in PySCF, 5 runs (1 to 4 atoms): 6 to 527 s each on 4 vCPUs (AMD EPYC).", "CCSD(T) in a quadruple-zeta basis, in PySCF, 6 runs (3 to 4 atoms): 76 to 242 s each on 8 vCPUs (AMD EPYC, Intel Xeon).", "search over the ions' shapes, conformers and spins, with the learned potential OrbMol-v2, 3 runs (3 to 4 atoms): 15 to 22 s each on 4 vCPUs (AMD EPYC, Intel Xeon).", "ωB97X-D3(BJ) relaxations of a cation, with its vibrations, and its single points in four functionals and with spin–orbit coupling, in PySCF, 5 runs (1 to 4 atoms): 4 to 230 s each on 4 vCPUs (AMD EPYC, Intel Xeon).", "ωB97X-D3(BJ) relaxations of an anion, with its vibrations, and its single points in four functionals and with spin–orbit coupling, in PySCF, 5 runs (1 to 4 atoms): 4 to 476 s each on 4 vCPUs (AMD EPYC).", "CCSD(T) in a quadruple-zeta basis, in PySCF, 9 runs (1 to 3 atoms): 4 to 112 s each on 4 vCPUs (AMD EPYC)."]}